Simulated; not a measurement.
{"series": "Adatoms on monolayer MoSe₂", "what_changes": "the adatom", "about": "These values are gathered from the members' own records, and the series may have further members that aren't given here. A pair of members is compared in the methods that have both. The methods disagree on it if two put it in opposite orders, each by more than any stated margin, and it's otherwise too close to tell if one is within that margin. Signs are counted likewise. A percentage is null where the mean size is within the margin. Agreement between methods doesn't show that they're right.", "quantities": [{"quantity": "barrier for hopping, in the easiest direction, in eV", "methods_and_checks": ["Plane-wave PAW in the DFT code. Sites and paths were searched on a learned potential that was corrected to each member's first method, and were converged in every semilocal one, while any hybrid's values are single points. A barrier for hopping is the highest saddle on the lowest route that was found from the adatom's lowest site to a copy of it, less that site's energy. On flat faces, mostly of metals, r²SCAN+rVV10's barriers have a median error of 26% against 87 measurements, which misses our mark of 20%. Only 9 of them weren't on metals."], "members": [{"member": "H", "note": "Its own record lists a doubt.", "rev-vdW-DF2": 1.072, "PBEsol": 1.03, "HSE06": 1.094}, {"member": "O", "rev-vdW-DF2": 1.795, "PBEsol": 1.783}, {"member": "F", "note": "Its own record lists a doubt.", "r²SCAN+rVV10": 0.363, "rev-vdW-DF2": 0.185, "PBEsol": 0.195, "HSE06": 0.542}, {"member": "Na", "note": "Its own record lists a doubt.", "r²SCAN+rVV10": 0.108, "rev-vdW-DF2": 0.062, "PBEsol": 0.071, "HSE06": 0.118}, {"member": "Mg", "note": "Its own record lists a doubt.", "r²SCAN+rVV10": 0.092, "rev-vdW-DF2": 0.053, "PBEsol": 0.091, "HSE06": 0.039}, {"member": "Al", "note": "Its own record lists a doubt.", "r²SCAN+rVV10": 0.236, "rev-vdW-DF2": 0.2, "PBEsol": 0.267, "HSE06": 0.25}, {"member": "Si", "note": "Its own record lists a doubt.", "r²SCAN+rVV10": 0.204, "HSE06": 0.183}, {"member": "P", "r²SCAN+rVV10": 0.49, "rev-vdW-DF2": 0.355, "PBEsol": 0.233, "HSE06": 0.472}, {"member": "Cl", "r²SCAN+rVV10": 0.207, "rev-vdW-DF2": 0.118, "PBEsol": 0.115, "HSE06": 0.301}, {"member": "Ti", "note": "Its own record lists a doubt.", "r²SCAN+rVV10": 0.411, "HSE06": 0.432}, {"member": "V", "note": "Its own record lists a doubt.", "r²SCAN+rVV10": 0.554, "HSE06": 0.382}, {"member": "Cr", "note": "Its own record lists a doubt.", "r²SCAN+rVV10": 0.222, "HSE06": 0.146}, {"member": "Mn", "note": "Its own record lists a doubt.", "r²SCAN+rVV10": 0.216, "HSE06": 0.166}, {"member": "Fe", "note": "Its own record lists a doubt.", "r²SCAN+rVV10": 0.611, "rev-vdW-DF2": 0.877, "PBEsol": 0.933, "HSE06": 0.106}, {"member": "Co", "note": "Its own record lists a doubt.", "r²SCAN+rVV10": 0.681, "rev-vdW-DF2": 1.129, "PBEsol": 1.425, "HSE06": 0.125}, {"member": "Ni", "note": "Its own record lists a doubt.", "r²SCAN+rVV10": 0.98, "rev-vdW-DF2": 0.883, "PBEsol": 0.962, "HSE06": 0.889}, {"member": "Cu", "r²SCAN+rVV10": 0.329, "rev-vdW-DF2": 0.206, "PBEsol": 0.326, "HSE06": 0.223}, {"member": "Zn", "r²SCAN+rVV10": 0.024, "rev-vdW-DF2": 0.014, "PBEsol": 0.047, "HSE06": 0.006}, {"member": "Ga", "note": "Its own record lists a doubt.", "r²SCAN+rVV10": 0.148, "rev-vdW-DF2": 0.133, "PBEsol": 0.193, "HSE06": 0.215}, {"member": "Ge", "note": "Its own record lists a doubt.", "r²SCAN+rVV10": 0.214, "rev-vdW-DF2": 0.159, "HSE06": 0.198}, {"member": "Y", "note": "Its own record lists a doubt.", "r²SCAN+rVV10": 0.344, "HSE06": 0.294}, {"member": "Zr", "note": "Its own record lists a doubt, and the adatom is only metastable on the surface. A rearranged structure has an adsorption energy of -4.12 eV in r²SCAN+rVV10.", "r²SCAN+rVV10": 0.529, "HSE06": 0.578}, {"member": "Nb", "note": "Its own record lists a doubt.", "r²SCAN+rVV10": 0.58, "HSE06": 0.623}, {"member": "Mo", "note": "Its own record lists a doubt.", "r²SCAN+rVV10": 0.139, "PBEsol": 0.489, "HSE06": 0.096}, {"member": "Ru", "r²SCAN+rVV10": 0.962, "rev-vdW-DF2": 1.037, "PBEsol": 1.174, "HSE06": 0.867}, {"member": "Rh", "r²SCAN+rVV10": 0.849, "rev-vdW-DF2": 0.822, "PBEsol": 0.967, "HSE06": 0.662}, {"member": "Pd", "r²SCAN+rVV10": 0.423, "rev-vdW-DF2": 0.365, "PBEsol": 0.489, "HSE06": 0.32}, {"member": "Ag", "r²SCAN+rVV10": 0.077, "rev-vdW-DF2": 0.066, "PBEsol": 0.085, "HSE06": 0.055}, {"member": "In", "note": "Its own record lists a doubt.", "r²SCAN+rVV10": 0.097, "rev-vdW-DF2": 0.086, "PBEsol": 0.106, "HSE06": 0.181}, {"member": "Sn", "r²SCAN+rVV10": 0.193, "rev-vdW-DF2": 0.149, "HSE06": 0.172}, {"member": "Sb", "note": "Its own record lists a doubt.", "r²SCAN+rVV10": 0.019, "rev-vdW-DF2": 0.035, "PBEsol": 0.066}, {"member": "Hf", "note": "Its own record lists a doubt, and the adatom is only metastable on the surface. A rearranged structure has an adsorption energy of -4.56 eV in r²SCAN+rVV10.", "rev-vdW-DF2": 0.525, "PBEsol": 0.536}, {"member": "Re", "note": "Its own record lists a doubt, and the adatom is only metastable on the surface. A rearranged structure has an adsorption energy of -3.55 eV in r²SCAN+rVV10.", "r²SCAN+rVV10": 0.613, "rev-vdW-DF2": 0.901, "PBEsol": 1.195, "HSE06": 0.336}, {"member": "Os", "note": "Its own record lists a doubt, and the adatom is only metastable on the surface. A rearranged structure has an adsorption energy of -4.01 eV in r²SCAN+rVV10.", "r²SCAN+rVV10": 1.237, "rev-vdW-DF2": 1.477, "HSE06": 1.093}, {"member": "Ir", "r²SCAN+rVV10": 1.179, "rev-vdW-DF2": 1.121, "PBEsol": 1.254, "HSE06": 1.088}, {"member": "Pt", "r²SCAN+rVV10": 0.676, "rev-vdW-DF2": 0.574, "PBEsol": 0.695, "HSE06": 0.636}, {"member": "Au", "note": "Its own record lists a doubt.", "r²SCAN+rVV10": 0.031, "rev-vdW-DF2": 0.057, "PBEsol": 0.096, "HSE06": 0.014}, {"member": "Pb", "r²SCAN+rVV10": 0.164, "rev-vdW-DF2": 0.126, "PBEsol": 0.099, "HSE06": 0.149}, {"member": "Bi", "note": "Its own record lists a doubt.", "r²SCAN+rVV10": 0.024, "rev-vdW-DF2": 0.041, "PBEsol": 0.062, "HSE06": 0.007}]}, {"quantity": "adsorption energy, in eV", "methods_and_checks": ["Plane-wave PAW in the DFT code. Sites and paths were searched on a learned potential that was corrected to each member's first method, and were converged in every semilocal one, while any hybrid's values are single points. An adsorption energy is from the clean slab and the free atom, and is negative where the atom binds. Against 26 measured adsorption energies of metal atoms, nearly all on metals, r²SCAN+rVV10's median error is 26% (0.53 eV; always guessing the measured median gives 15%), and it binds too strongly in 21. That misses our mark of 10%."], "members": [{"member": "H", "note": "Its own record lists a doubt.", "r²SCAN+rVV10": -1.056, "rev-vdW-DF2": -1.128, "PBEsol": -1.119, "HSE06+D3(BJ)": -1.098}, {"member": "B", "note": "Its own record lists a doubt, and the adatom is only metastable on the surface. A rearranged structure has an adsorption energy of -3.53 eV in r²SCAN+rVV10.", "r²SCAN+rVV10": -2.664, "rev-vdW-DF2": -2.586, "PBEsol": -3.069, "HSE06+D3(BJ)": -2.788}, {"member": "C", "note": "Its own record lists a doubt, and the adatom is only metastable on the surface. A rearranged structure has an adsorption energy of -4.48 eV in r²SCAN+rVV10.", "r²SCAN+rVV10": -3.872, "rev-vdW-DF2": -4.229, "PBEsol": -4.639, "HSE06+D3(BJ)": -4.114}, {"member": "N", "note": "Its own record lists a doubt, and the adatom is only metastable on the surface. A rearranged structure has an adsorption energy of -2.75 eV in r²SCAN+rVV10.", "r²SCAN+rVV10": -1.878, "rev-vdW-DF2": -2.413, "PBEsol": -2.601, "HSE06+D3(BJ)": -1.804}, {"member": "O", "r²SCAN+rVV10": -2.737, "rev-vdW-DF2": -3.125, "PBEsol": -3.201, "HSE06+D3(BJ)": -2.28}, {"member": "F", "note": "Its own record lists a doubt.", "r²SCAN+rVV10": -1.579, "rev-vdW-DF2": -1.943, "PBEsol": -2.078, "HSE06+D3(BJ)": -1.34}, {"member": "Na", "note": "Its own record lists a doubt.", "r²SCAN+rVV10": -1.126, "rev-vdW-DF2": -0.933, "PBEsol": -0.932, "HSE06+D3(BJ)": -1.311}, {"member": "Mg", "note": "Its own record lists a doubt.", "r²SCAN+rVV10": -0.425, "rev-vdW-DF2": -0.36, "PBEsol": -0.433, "HSE06+D3(BJ)": -0.501}, {"member": "Al", "note": "Its own record lists a doubt.", "r²SCAN+rVV10": -1.388, "rev-vdW-DF2": -1.367, "PBEsol": -1.547, "HSE06+D3(BJ)": -1.66}, {"member": "Si", "note": "Its own record lists a doubt.", "r²SCAN+rVV10": -1.348, "rev-vdW-DF2": -1.343, "PBEsol": -1.582, "HSE06+D3(BJ)": -1.522}, {"member": "P", "r²SCAN+rVV10": -0.524, "rev-vdW-DF2": -0.677, "PBEsol": -0.788, "HSE06+D3(BJ)": -0.669}, {"member": "S", "r²SCAN+rVV10": -1.754, "rev-vdW-DF2": -1.86, "PBEsol": -2.066, "HSE06+D3(BJ)": -1.858}, {"member": "Cl", "r²SCAN+rVV10": -1.012, "rev-vdW-DF2": -1.15, "PBEsol": -1.2, "HSE06+D3(BJ)": -0.988}, {"member": "Ti", "note": "Its own record lists a doubt.", "r²SCAN+rVV10": -1.967, "HSE06+D3(BJ)": -2.03}, {"member": "V", "note": "Its own record lists a doubt.", "r²SCAN+rVV10": -1.959, "HSE06+D3(BJ)": -1.755}, {"member": "Cr", "note": "Its own record lists a doubt.", "r²SCAN+rVV10": -1.152, "HSE06+D3(BJ)": -1.216}, {"member": "Mn", "note": "Its own record lists a doubt.", "r²SCAN+rVV10": -0.88, "HSE06+D3(BJ)": -0.798}, {"member": "Fe", "note": "Its own record lists a doubt.", "r²SCAN+rVV10": -1.659, "rev-vdW-DF2": -1.849, "PBEsol": -2.404, "HSE06+D3(BJ)": -0.882}, {"member": "Co", "note": "Its own record lists a doubt.", "r²SCAN+rVV10": -1.994, "rev-vdW-DF2": -2.326, "PBEsol": -2.938, "HSE06+D3(BJ)": -1.209}, {"member": "Ni", "note": "Its own record lists a doubt.", "r²SCAN+rVV10": -2.84, "rev-vdW-DF2": -3.01, "PBEsol": -3.594, "HSE06+D3(BJ)": -2.117}, {"member": "Cu", "r²SCAN+rVV10": -1.617, "rev-vdW-DF2": -1.25, "PBEsol": -1.628, "HSE06+D3(BJ)": -1.382}, {"member": "Zn", "r²SCAN+rVV10": -0.201, "rev-vdW-DF2": -0.16, "PBEsol": -0.176, "HSE06+D3(BJ)": -0.445}, {"member": "Ga", "note": "Its own record lists a doubt.", "r²SCAN+rVV10": -1.224, "rev-vdW-DF2": -1.224, "PBEsol": -1.37, "HSE06+D3(BJ)": -1.451}, {"member": "Ge", "note": "Its own record lists a doubt.", "r²SCAN+rVV10": -1.239, "rev-vdW-DF2": -1.226, "PBEsol": -1.329, "HSE06+D3(BJ)": -1.37}, {"member": "Y", "note": "Its own record lists a doubt.", "r²SCAN+rVV10": -2.144, "HSE06+D3(BJ)": -2.186}, {"member": "Zr", "note": "Its own record lists a doubt, and the adatom is only metastable on the surface. A rearranged structure has an adsorption energy of -4.12 eV in r²SCAN+rVV10.", "r²SCAN+rVV10": -2.362, "HSE06+D3(BJ)": -2.708}, {"member": "Nb", "note": "Its own record lists a doubt.", "r²SCAN+rVV10": -2.172, "HSE06+D3(BJ)": -2.434}, {"member": "Mo", "note": "Its own record lists a doubt.", "r²SCAN+rVV10": -0.966, "rev-vdW-DF2": -1.22, "PBEsol": -1.451, "HSE06+D3(BJ)": -1.256}, {"member": "Ru", "r²SCAN+rVV10": -2.456, "rev-vdW-DF2": -2.8, "PBEsol": -3.344, "HSE06+D3(BJ)": -2.383}, {"member": "Rh", "r²SCAN+rVV10": -2.687, "rev-vdW-DF2": -3.002, "PBEsol": -3.542, "HSE06+D3(BJ)": -2.501}, {"member": "Pd", "r²SCAN+rVV10": -2.479, "rev-vdW-DF2": -2.169, "PBEsol": -2.589, "HSE06+D3(BJ)": -2.215}, {"member": "Ag", "r²SCAN+rVV10": -0.843, "rev-vdW-DF2": -0.697, "PBEsol": -0.819, "HSE06+D3(BJ)": -0.871}, {"member": "In", "note": "Its own record lists a doubt.", "r²SCAN+rVV10": -1.192, "rev-vdW-DF2": -1.168, "PBEsol": -1.207, "HSE06+D3(BJ)": -1.487}, {"member": "Sn", "r²SCAN+rVV10": -1.116, "rev-vdW-DF2": -1.116, "PBEsol": -1.133, "HSE06+D3(BJ)": -1.32}, {"member": "Sb", "note": "Its own record lists a doubt.", "r²SCAN+rVV10": -0.286, "rev-vdW-DF2": -0.359, "HSE06+D3(BJ)": -0.517}, {"member": "Hf", "note": "Its own record lists a doubt, and the adatom is only metastable on the surface. A rearranged structure has an adsorption energy of -4.56 eV in r²SCAN+rVV10.", "r²SCAN+rVV10": -2.312, "rev-vdW-DF2": -2.179, "PBEsol": -2.552, "HSE06+D3(BJ)": -2.297}, {"member": "Ta", "note": "Its own record lists a doubt, and the adatom is only metastable on the surface. A rearranged structure has an adsorption energy of -5.30 eV in r²SCAN+rVV10.", "r²SCAN+rVV10": -2.504, "HSE06+D3(BJ)": -2.52}, {"member": "W", "note": "Its own record lists a doubt, and the adatom is only metastable on the surface. A rearranged structure has an adsorption energy of -4.41 eV in r²SCAN+rVV10.", "r²SCAN+rVV10": -1.577, "HSE06+D3(BJ)": -1.773}, {"member": "Re", "note": "Its own record lists a doubt, and the adatom is only metastable on the surface. A rearranged structure has an adsorption energy of -3.55 eV in r²SCAN+rVV10.", "r²SCAN+rVV10": -1.281, "rev-vdW-DF2": -1.381, "PBEsol": -1.938, "HSE06+D3(BJ)": -1.232}, {"member": "Os", "note": "Its own record lists a doubt, and the adatom is only metastable on the surface. A rearranged structure has an adsorption energy of -4.01 eV in r²SCAN+rVV10.", "r²SCAN+rVV10": -2.495, "rev-vdW-DF2": -2.709, "PBEsol": -3.343, "HSE06+D3(BJ)": -2.475}, {"member": "Ir", "r²SCAN+rVV10": -2.888, "rev-vdW-DF2": -3.157, "PBEsol": -3.756, "HSE06+D3(BJ)": -2.852}, {"member": "Pt", "r²SCAN+rVV10": -2.97, "rev-vdW-DF2": -2.939, "PBEsol": -3.432, "HSE06+D3(BJ)": -2.949}, {"member": "Au", "note": "Its own record lists a doubt.", "r²SCAN+rVV10": -1.037, "rev-vdW-DF2": -0.943, "PBEsol": -1.106, "HSE06+D3(BJ)": -1.025}, {"member": "Pb", "r²SCAN+rVV10": -1.051, "rev-vdW-DF2": -1.08, "PBEsol": -1.082, "HSE06+D3(BJ)": -1.285}, {"member": "Bi", "note": "Its own record lists a doubt.", "rev-vdW-DF2": -0.408, "PBEsol": -0.353, "HSE06+D3(BJ)": -0.59}]}]}